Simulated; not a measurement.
{"formula": "CaAu2Al3", "space_group": "C2/m", "property": "optical response and colour of a metal", "method": {"name": "r²SCAN", "program": "dft", "known_error": "In our tests on 21 metals, its reflectance near 633 nm missed the measured one by 4 percentage points in the median, but by 19 to 28 in copper, TiN and AuAl₂, and in an earlier test by 38 in VN."}, "notes": ["The spectrum is that of independent particles, without local fields or spin–orbit coupling. The free electrons' damping isn't calculated, but taken as 0.1 eV. The transitions between bands are smeared by 0.1 eV, and their lifetimes, which would smooth peaks and dips, are left out.", "A reflectance is a flat surface's at normal incidence, and the colour is that of its mirror reflection in daylight. They and ε are means over polarisations. The film is free-standing and has that mean ε, and the sunlight is AM1.5G. The sphere is far smaller than the wavelength, and a value for a range is a mean over photon energy. The dip is the lowest clear local minimum from 390 to 750 nm, and its place is only rough.", "r²SCAN puts the filled d bands of Au too high, so any transitions from them begin too low, in a true metal by some tenths of an eV.", "The lowest plasmon is taken as the first energy at which ε₁ rises through zero with an ε₂ under 2, or under 5 if that zero is sharp. The strongest peak of energy loss can lie far higher. Over 8 eV ε₁ often grazes zero, so the plasmon can be many eV wide, and another zero could have counted. Its energy hasn't been tested against measurement."], "structure": {"cell": {"a": 16.853, "b": 4.203, "c": 10.328, "beta": 107.34}, "sites": [["Ca", "2a", 0, 0, 0], ["Ca", "4i", 0.1563, 0, 0.7042], ["Au", "4i", 0.1998, 0, 0.1284], ["Au", "4i", 0.3578, 0, 0.5432], ["Au", "4i", 0.4725, 0, 0.2174], ["Al", "2d", 0, 0.5, 0.5], ["Al", "4i", 0.0415, 0, 0.3595], ["Al", "4i", 0.2125, 0, 0.3863], ["Al", "4i", 0.3272, 0, 0.0339], ["Al", "4i", 0.3719, 0, 0.7998]], "relaxed_in": "r²SCAN", "starting_structure": "a calculated one from the Alexandria database"}, "values": {"unscreened_plasma_energy_of_free_electrons_eV": 4.59, "least_unscreened_plasma_energy_over_polarisations_eV": 3.53, "polarisation_of_plasmon_and_onset": "in the direction in which the crystal conducts best", "lowest_plasmon_eV": 13.59, "interband_onset_eV": null, "reflectance_percent": {"450 nm": 52, "550 nm": 56, "633 nm": 63, "650 nm": 65}, "permittivity_at_633_nm": {"ε1": -8.8, "ε2": 15}, "dip_in_reflectance": {"wavelength_nm": 440, "reflectance_percent": 52}, "interband_ε2": {"0.5 eV": 91, "0.75 eV": 68, "1 eV": 46, "1.25 eV": 27, "1.5 eV": 19, "2 eV": 14, "3 eV": 13, "5 eV": 4.9}, "plasmonic_quality_−ε1/ε2_at_633_nm": 0.59, "colour_CIELAB": {"L*": 80, "a*": 2, "b*": 4, "C*": 5}, "sunlight_absorbed_by_an_opaque_piece_percent": 33, "daylight_through_a_10_nm_film_percent": 30, "width_of_hyperbolic_range_eV": 0.0, "absorption_of_a_small_sphere_in_water_um2_per_um3": {"400 to 700 nm": 19, "700 to 1350 nm": 4.3}, "mean_interband_ε2_from_800_to_2500_nm": 48}, "ground_state": {"method": "r²SCAN", "program": "dft", "energy_above_hull_meV_per_atom": 23, "magnetic_order": "none"}, "notes_on_the_results": {"notes": ["The free electrons' plasma energy is 4.59 eV (5.9 along b, 3.9 at 23° from a and 3.5 at 40° from c). The plasmon is given for light polarised in the direction in which the crystal conducts best. That polarisation's ε₁ first rises through zero at 2.26 eV, but with an ε₂ of 12 that is too damped to count as a plasmon. The lowest zero that is sharp, or has little loss, is the plasmon at 13.59 eV.", "For light polarised in the direction in which the crystal conducts best, the ε₂ of the transitions between bands is already over 1 at 0.3 eV, the lowest energy that is looked at, so no onset is given. A clear window, in which it stays under 1 just above the plasmon, is looked for only where the plasmon lies under 5 eV.", "At 633 nm, by axis, ε is −12 + 14i at 18° from c, −8.8 + 21i at 35° from a and −5.2 + 9.4i along b. Depending on the polarisation, the reflectance runs from 56 to 69%, a contrast of 13 points.", "The absorption of a small sphere of it in water has no strong, clear peak between 0.5 and 5 eV, but rises to 108 μm² per μm³ by 5 eV. The sphere's plasmon needs ε₁ near −3.5 and a small ε₂.", "From 2.27 eV to 2.35 eV, ε₁ is negative for one polarisation and positive for another. But to count as hyperbolic it has to be larger in size than ε₂ in both, and no such range is 0.05 eV wide. Within that stretch it comes nearest at 2.32 eV, where ε is −8.2 + 12i at 28° from c and 0.18 + 14i along b."]}, "run_times": {"this_property": ["r²SCAN single point with independent-particle optics (18 atoms, 200 k-points, 100-point k-mesh for the optics, 204 bands, k·p interpolation between the k-points): 76 s on 16 vCPUs (AMD EPYC)."]}}